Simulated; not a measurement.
{"formula": "Sr2CuFeO6", "space_group": "Fm-3m", "property": "relaxed structure and formation energy", "method": {"name": "r²SCAN+U (U = 3 eV on Cu and 2.5 eV on Fe)", "program": "dft", "known_error": "On oxides, oxysalts and halides of mono- and divalent Cu in our tests, each left out of the fit of its elements' energies, it missed measured formation enthalpies by 0.02 eV per atom on average. Its competing phases and elements may have used any of our builds. Put on one zero, their energies agreed within 0.13 meV per atom in nine of ten, but about one magnetic run in fifty ended in another state."}, "notes": ["A learned potential took the relaxation's first steps, and DFT finished it. No distortion of lower symmetry was looked for, except any that an order of spins or orbitals brings, so the crystal may be unstable against one.", "The hull is built from a list of measured and predicted phases of these elements, in the same method. Most of those were relaxed by a learned potential and then loosely by DFT, which in a few left the potential's cell as it was.", "The energies of the metals with a U, and of O₂, F₂ and Cl₂, each have a shift that is fitted to measured formation enthalpies.", "The states at the Fermi level are averaged over about 0.1 eV.", "The formation energy is relative to fcc Sr (ferromagnetic in r²SCAN, unlike the real metal; the moments lower that metal by about 8 meV per Sr atom), Cu's fitted energy, Fe's fitted energy and O₂'s fitted energy.", "Our list of phases has no other structure of this formula, so none was compared.", "r²SCAN+U can choose the wrong magnetic order, or give one to a crystal that really has none."], "caution": "Some of these results are doubtful; see the notes after them.", "structure": {"cell": {"a": 7.677}, "sites": [["Sr", "8c", 0.25, 0.25, 0.25], ["Cu", "4a", 0, 0, 0], ["Fe", "4b", 0.5, 0.5, 0.5], ["O", "24e", 0.2546, 0, 0]], "relaxed_in": "r²SCAN+U (U = 3 eV on Cu and 2.5 eV on Fe)", "before_relaxation": {"source": "a calculated one from the Alexandria database", "space_group": "I4/m", "cell": {"a": 5.5, "c": 7.849}, "sites": [["Sr", "4d", 0, 0.5, 0.25], ["Cu", "2a", 0, 0, 0], ["Fe", "2b", 0, 0, 0.5], ["O", "4e", 0, 0, 0.2515], ["O", "8h", 0.2336, 0.2651, 0]]}}, "values": {"formation_energy_eV_per_atom": -1.859, "energy_above_hull_meV_per_atom": 93, "band_gap_eV": 0.0, "states_at_fermi_level_per_eV_per_atom": 0.4, "unenhanced_sommerfeld_coefficient_mJ_per_K2_per_mol_of_atoms": 0.95, "density_g_per_cm3": 5.74, "volume_Å3_per_atom": 11.31, "magnetic_order": "antiferromagnetic", "kind_of_order_is_decided_in_this_method": true, "net_moment_μB_per_formula_unit": 0.0, "dimensions_of_bonding": 3, "is_polar": false, "nearest_neighbours_Å": {"Fe–O": 1.88, "Cu–O": 1.95, "Sr–O": 2.71}, "neighbours": {"Sr": "12 O at 2.71 Å [SrO₁₂ cuboctahedron]", "Cu": "6 O at 1.95 Å [CuO₆ octahedron]", "Fe": "6 O at 1.88 Å [FeO₆ octahedron]", "O": "1 Fe at 1.88 Å, 1 Cu at 1.95 Å (Fe–O–Cu 180°) and 4 Sr at 2.71 Å"}, "shortest_distances_of_other_pairs_Å": {"Sr–Cu": 3.32, "Sr–Fe": 3.32, "Sr–Sr": 3.84, "Cu–Fe": 3.84}, "lowest_mixture_of_other_formulas": [{"formula": "SrFeO3", "space_group": "Pm-3m", "share_of_atoms": 0.5, "formation_energy_eV_per_atom": -2.236, "structure_is_from": "the Materials Project"}, {"formula": "SrCu2O4", "space_group": "I4_1/a", "share_of_atoms": 0.35, "formation_energy_eV_per_atom": -1.443, "structure_is_by_analogy": true}, {"formula": "SrO2", "space_group": "C2/c", "share_of_atoms": 0.15, "formation_energy_eV_per_atom": -2.196, "structure_is_from": "OQMD"}], "energy_above_that_mixture_meV_per_atom": 93}, "notes_on_the_results": {"notes": ["The crystal's relaxation began in space group I4/m with 10 atoms in the primitive cell, and ended within 0.03 Å of the higher symmetry of space group Fm-3m.", "Through its 12 O, Sr shares faces with 6 Sr, 4 Cu and 4 Fe, and corners with 12 Sr. Through its 6 O, Cu shares faces with 8 Sr, and corners with 6 Fe. Through its 6 O, Fe shares faces with 8 Sr, and corners with 6 Cu.", "The SrO₂ in the mixture lies 9 meV per atom below a measured form, which is in space group I4/mmm (COD 1010114).", "In its magnetic order, a distortion shifts atoms by up to 0.01 Å, which is averaged out in the structure that is given.", "Occupations of the d shells' natural orbitals, out of 1 for each spin, with U = 3 eV on Cu and 2.5 eV on Fe: Cu, majority 1.00 × 3, 0.92 × 2 and minority 1.00 × 3, 0.65 × 2; Fe, majority 1.00 × 3, 0.78 × 2 and minority 0.37 × 2, 0.19 × 3.", "The electrons with a U may settle in several states, and this is the lowest that a search found in this cell.", "The crystal comes out as a metal with its U, which suits insulators: a U favours moments, and an order of charges or orbitals that would open a gap can be missed."]}, "run_times": {"relaxation_and_ground_state": ["The learned potential PET-OMat, first guess at the structure, which DFT may not use (10 atoms): 10 s on 4 vCPUs (AMD EPYC).", "r²SCAN+U single point, 24 runs (spin-polarised): from 9 s (10 atoms, 75 k-points) to 95 s (20 atoms, 24 k-points, light settings) on 4 vCPUs (Intel Xeon), summing to 14 min.", "r²SCAN+U single point, 31 runs (spin-polarised): from 8 s (20 atoms, 108 k-points, light settings) to 2.0 min (20 atoms, 48 k-points) on 16 vCPUs, summing to 19 min.", "r²SCAN+U search for the lowest filling of the orbitals, 5 runs (spin-polarised, light settings): from 49 s (10 atoms, 3×3×3 k-mesh) to 18 min (20 atoms, 12 k-points) on 4 vCPUs (Intel Xeon), summing to 25 min.", "r²SCAN+U relaxation, 13 runs (spin-polarised): from 20 s (20 atoms, 200 k-points, 5 steps) to 9.7 min (20 atoms, 500 k-points, 3 steps) on 16 vCPUs, summing to 44 min.", "r²SCAN+U single point (10 atoms, 6×6×6 k-mesh, light settings): 14 s on 4 vCPUs (Intel Xeon).", "r²SCAN+U single point with band energies (20 atoms, 500 k-points, bands at 436 k-points, spin-polarised): 4.5 min on 16 vCPUs (Intel Xeon).", "Together these used 21 vCPU-hours."]}}